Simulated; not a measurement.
{"formula": "CaLaNi4", "space_group": "F-43m", "property": "electric field gradients and quadrupole couplings", "method": {"name": "r²SCAN", "program": "our DFT code", "known_error": "In our tests on 74 crystals, 83 quadrupole couplings of various elements lay typically 10% from the measured ones, and within 25% four times in five, though small ones can be far off."}, "notes": ["The gradients are for atoms at rest. Vzz is the tensor's principal value of largest size. A coupling is the size of eQVzz/h, for the isotope's tabulated quadrupole moment Q (Stone, IAEA, INDC(NDS)-0833, 2021).", "The gradient at Ni is less sure than the known error says. In our repeats of gradients over 0.3 × 10²¹ V/m² that passed our other checks, our DFT code's and VASP's sizes differed by over a quarter at 17 of 48 sites of Ni and 12 of 44 of Ir, against 4% of all others."], "values": {"sites": {"Ca": {"Vzz_1e21_V_per_m2": 0.0}, "La": {"Vzz_1e21_V_per_m2": 0.0}, "Ni": {"Vzz_1e21_V_per_m2": -2.99, "asymmetry": 0.0, "Vzz_axis": "along ⟨111⟩", "isotope": "61Ni", "quadrupole_coupling_size_MHz": 11.7, "highest_NQR_line_MHz": 5.86}}}, "structure": {"cell": {"a": 7.208}, "sites": [["Ca", "4a", 0, 0, 0], ["La", "4c", 0.25, 0.25, 0.25], ["Ni", "16e", 0.6256, 0.6256, 0.6256]], "relaxed_in": "r²SCAN", "starting_structure": "a calculated one from the Open Quantum Materials Database"}, "ground_state": {"method": "r²SCAN", "program": "our DFT code", "energy_above_hull_meV_per_atom": 12, "magnetic_order": "none"}, "notes_on_the_results": {"notes": ["Among the atoms of Ni, Vzz lies along 4 different directions.", "By Löwdin's projections, Ni's d orbitals hold 8.88 electrons, and dxy + dx²−y² − (dxz + dyz)/2 − dz² is +0.11, with z along the axis of Vzz. These counts move charge from anions to cations, so they compare only between sites with like neighbours, and to about 0.03 electron. A positive imbalance makes Vzz more positive, but uneven p orbitals, which aren't counted, often outweigh it."]}, "run_times": {"this_property": ["Our DFT code, r²SCAN single point with electric field gradients, 2 runs (6 atoms): 20 s (2,000 k-points) and 32 s (16×16×16 k-mesh) on 4 vCPUs (AMD EPYC).", "Our DFT code, r²SCAN single point (6 atoms, 1,024 k-points): 14 s on 4 vCPUs (AMD EPYC).", "Together these used 4.4 vCPU-minutes."]}}